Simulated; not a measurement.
{"formula": "C8H5NO5", "space_group": "P2_1/c", "property": "band gap", "method": {"name": "HSE06, without phonons or spin–orbit coupling, but for the values that name the coupling", "program": "dft", "known_error": ""}, "notes": ["HSE06's band edges were sought on its k-mesh, at points where the ground state's bands lie at or near their edges, and where its own levels pointed to a narrower gap. So a place that symmetry doesn't fix is usually taken from those bands, and is only rough.", "Coordinates of k are in the reciprocal axes of the conventional cell."], "structure": {"cell": {"a": 7.42, "b": 14.047, "c": 7.065, "beta": 99.81}, "sites": [["C", "4e", 0.0127, 0.0779, 0.2834], ["C", "4e", 0.0335, 0.7463, 0.1409], ["C", "4e", 0.0865, 0.6499, 0.1496], ["C", "4e", 0.1278, 0.2346, 0.798], ["C", "4e", 0.1782, 0.0993, 0.2212], ["C", "4e", 0.2327, 0.1942, 0.2317], ["C", "4e", 0.2863, 0.0263, 0.1441], ["C", "4e", 0.382, 0.1679, 0.727], ["H", "4e", 0.0361, 0.5052, 0.2223], ["H", "4e", 0.1178, 0.6988, 0.594], ["H", "4e", 0.3957, 0.1247, 0.6029], ["H", "4e", 0.4165, 0.0512, 0.1052], ["H", "4e", 0.4939, 0.1567, 0.8468], ["O", "4e", 0.209, 0.1489, 0.7852], ["O", "4e", 0.2393, 0.5565, 0.6225], ["O", "4e", 0.3179, 0.5457, 0.1089], ["O", "4e", 0.3285, 0.6899, 0.0022], ["O", "4e", 0.3795, 0.2322, 0.1742], ["N", "4e", 0.2553, 0.6267, 0.0827]], "relaxed_in": "r²SCAN+rVV10", "starting_structure": "a measured one from the Crystallography Open Database"}, "values": {"band_gap_eV": 3.04, "gap_type": "indirect, but nearly direct", "valence_top_at": "zone-boundary point k = (0.5, 0, 0)", "conduction_bottom_at": "near k = (0.33, 0, 0.17)", "least_direct_gap_eV": 3.06, "least_direct_gap_at": "zone-boundary point k = (0.5, 0, 0)", "band_gap_with_spin_orbit_eV": 3.04}, "ground_state": {"method": "r²SCAN+rVV10", "program": "dft", "energy_above_hull_meV_per_atom": 462, "band_gap_eV": 2.19, "magnetic_order": "none"}, "notes_on_the_results": {"notes": ["At their nearest, the two edges' k-points lie 0.19 Å⁻¹ apart.", "Spin–orbit coupling doesn't change the gap in r²SCAN on this structure, and so is taken not to change HSE06's.", "The remaining notes are on the crystal's structure and ground state.", "Its volume ends 5% smaller than in the measured structure from which it began. The calculation leaves out thermal and zero-point expansion."]}, "run_times": {"this_property": ["HSE06 single point with band energies (76 atoms, 12 k-points, bands at 7 k-points): 57 s on 32 vCPUs (Intel Xeon).", "r²SCAN single point, 2 runs (76 atoms): 7 s (12 k-points) and 35 s (60 k-points) on 16 vCPUs (Intel Xeon).", "r²SCAN single point with band energies, 2 runs (76 atoms, 12 k-points): 19 s (bands at 20 k-points) and 25 s (bands at 47 k-points) on 16 vCPUs (Intel Xeon).", "r²SCAN+SOC single point with band energies (76 atoms, 12 k-points, with a search for the band edges over many further k-points): 31 s on 16 vCPUs (AMD EPYC).", "Together these used 62 vCPU-minutes.", "Of these, the runs added for a study of the band edges with spin–orbit coupling (methods run: r²SCAN, r²SCAN+SOC) used 31 vCPU-minutes.", "A calculation may also rest on runs that weren't added for it."]}}